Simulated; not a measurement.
{"formula": "BaGe(PO4)2", "space_group": "C2/m", "property": "point defect", "of": {"defect": "As on Ge's site"}, "method": {"name": "HSE06 supercell at one k-point, with the atoms held where r²SCAN left them after a search in PBEsol, and corrected for its size", "program": "VASP 6.6.1, with our DFT code for the band gap and the permittivities, and pydefect 0.10.1 for the correction", "known_error": "Twenty donors' levels were 0.13 eV from measured ones on average, but the eight deeper than 0.1 eV were 0.3 off and the worst 1.2."}, "notes": ["Charges from +1 to −1 were calculated, in a supercell of 96 atoms whose images lie 10.6 Å apart. There, at one mean-value k-point, away from Γ, VASP relaxed eleven defect structures with PBEsol, and then, with r²SCAN, the best at each charge that the defect held. A relaxation stops, often at its first step in the second functional, once it is predicted to gain under 4 meV more in the first or 8 meV in the second, and that gain is counted. One that runs out of steps may have up to 50 meV left. The size correction (after Kumagai and Oba) uses a static permittivity of 7.1 to 10.5 by axis.", "Only the nearest neighbours are listed, so longer bonds may be left out.", "The remaining notes are on the crystal's structure and ground state.", "The gap in r²SCAN is typically 20 to 30% too narrow, by our tests."], "caution": "Some of these results are doubtful; see the notes after them.", "structure": {"cell": {"a": 7.978, "b": 5.091, "c": 7.735, "beta": 95.07}, "sites": [["Ba", "2a", 0, 0, 0], ["Ge", "2c", 0, 0, 0.5], ["P", "4i", 0.3694, 0, 0.696], ["O", "4i", 0.2291, 0, 0.5493], ["O", "4i", 0.3174, 0, 0.8794], ["O", "8j", 0.0189, 0.253, 0.3244]], "relaxed_in": "r²SCAN", "starting_structure": "a measured one from the Crystallography Open Database"}, "values": {"host_band_gap_eV": 6.54, "stable_charges": [1, -1], "transition_levels": [{"charges": "+1/-1", "above_valence_band_eV": 3.5, "below_conduction_band_eV": 3.03}]}, "ground_state": {"method": "r²SCAN", "program": "our DFT code", "energy_above_hull_meV_per_atom": 0, "magnetic_order": "none"}, "notes_on_the_results": {"notes": ["VASP then ran HSE06 on three of the defect's structures and on the perfect cell, with the atoms held. Those are the states that were stable in r²SCAN or might become so, and the hybrid hasn't tested any other charge. The valence-band top is the perfect cell's highest level, moved by r²SCAN's step from its k-point to the true top, and the gap of 6.5 eV is HSE06's by our DFT code.", "As the Fermi level rises through the gap, the defect's charge goes from +1 to −1. (+1/−1) lies 3.50 eV above the valence-band top and 3.03 eV below the conduction-band bottom. It takes more than one electron at once (negative U), and there the charge 0 lies 0.28 eV higher.", "Counting from the valence-band top, the study from r²SCAN's energies, in the same gap, has (+1/−1) at 3.50 eV.", "At a charge of +1, it has 6 O at 1.80 to 1.84 Å, where Ge had 6 O at 1.83 to 1.89 Å. At a charge of −1, it has 6 O at 2.01 to 2.14 Å, where Ge had 6 O at 1.83 to 1.89 Å.", "HSE06 often makes so wide a gap too narrow, by a few tenths of an eV or, in the widest, by over 2 eV, so levels may lie further from one edge or both than is given, and one just inside the true gap may be missed."]}, "run_times": {"this_property": ["Our DFT code, r²SCAN single point (12 atoms, 64 k-points): 8 s on 4 vCPUs (AMD EPYC).", "Our DFT code, HSE06 single point with band energies (12 atoms, 36 k-points, bands at 2 k-points): 40 s on 16 vCPUs (AMD EPYC).", "Our DFT code, r²SCAN single point with band energies (12 atoms, 147 k-points, bands at 4 k-points): 11 s on 4 vCPUs (AMD EPYC).", "Our DFT code, r²SCAN DFPT Γ-point phonons, permittivity and Born charges with their ground state (12 atoms, 64 k-points, further k-points of its own for the field's response): 19 s on 16 vCPUs (AMD EPYC).", "pydefect, finite-size charge corrections, 12 runs: 2 to 4 s each on 4 vCPUs, summing to 35 s.", "Its runs, timed or not, include those on the perfect crystal, and the semilocal search for the defect's structures."]}}